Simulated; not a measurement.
{"formula": "Pb2Bi2S5", "space_group": "P-3m1", "property": "relaxed structure and formation energy", "method": {"name": "r²SCAN+rVV10", "program": "dft", "known_error": "On layered crystals in our tests, it missed measured formation enthalpies by 0.08 eV per atom and volumes by 1.9% on average. Its competing phases and elements may have used any of our builds. Put on one zero, their energies agreed within 0.13 meV per atom in nine of ten, but about one magnetic run in fifty ended in another state."}, "notes": ["The values with spin–orbit coupling rest on a further run, with no atom moved. All the others leave it out. In our tests on four compounds of Pb, formation energies lay 0.12 eV per atom below measured enthalpies on average without the coupling, and 0.03 below with it.", "The hull is built from a list of measured and predicted phases of these elements, in the same method. Most of those were relaxed by a learned potential and then loosely by DFT, which in a few left the potential's cell as it was.", "Without spin–orbit coupling, which lowers free atoms of Tl, Pb, Bi and Po, the cohesive energy is too high.", "A label such as S1 counts that element's sites, in the structure's order.", "The formation energy is relative to fcc Pb, rhombohedral Bi and orthorhombic S₈.", "Its two gaps alone don't show whether spin–orbit coupling has inverted the bands.", "Without spin–orbit coupling, the gap in r²SCAN+rVV10 of a compound of Pb, Bi or Po can be far wider than the real one, as it is in PbTe and Bi₂Te₃.", "With spin–orbit coupling a gap in r²SCAN+rVV10 is usually too narrow, unless the bands are inverted, so it needn't be nearer the real one than the gap without."], "structure": {"cell": {"a": 4.089, "c": 16.252}, "sites": [["Pb", "2d", "1/3", "2/3", 0.1093], ["Bi", "2c", 0, 0, 0.3308], ["S", "1a", 0, 0, 0], ["S", "2d", "1/3", "2/3", 0.4156], ["S", "2d", "1/3", "2/3", 0.7826]], "relaxed_in": "r²SCAN+rVV10", "before_relaxation": {"source": "a calculated one from the Alexandria database", "space_group": "P-3m1", "cell": {"a": 4.127, "c": 16.936}, "sites": [["Pb", "2d", "1/3", "2/3", 0.1059], ["Bi", "2c", 0, 0, 0.3201], ["S", "1a", 0, 0, 0], ["S", "2d", "1/3", "2/3", 0.4018], ["S", "2d", "1/3", "2/3", 0.7892]]}}, "values": {"formation_energy_eV_per_atom": -0.529, "energy_above_hull_meV_per_atom": 23, "cohesive_energy_eV_per_atom": 3.49, "band_gap_eV": 1.04, "gap_is_direct": true, "least_direct_gap_eV": 1.04, "density_g_per_cm3": 7.0, "volume_Å3_per_atom": 26.15, "magnetic_order": "none", "formation_energy_with_spin_orbit_eV_per_atom": -0.407, "band_gap_with_spin_orbit_eV": 0.49, "least_direct_gap_with_spin_orbit_eV": 0.49, "dimensions_of_bonding": 2, "is_polar": false, "nearest_neighbours_Å": {"Bi–S": 2.73, "Pb–S": 2.94}, "neighbours": {"Pb": "6 S (3 at 2.94 and 3 at 2.95 Å) [PbS₆ octahedron]", "Bi": "6 S (3 at 2.73 and 3 at 2.99 Å) [BiS₆ octahedron, angles 86 to 97°]", "S1": "6 Pb at 2.95 Å", "S2": "3 Bi at 2.73 Å", "S3": "3 Pb at 2.94 Å and 3 Bi at 2.99 Å"}, "lowest_mixture_of_other_formulas": [{"formula": "PbBi2S4", "space_group": "Pnma", "share_of_atoms": 0.778, "formation_energy_eV_per_atom": -0.519, "structure_is_from": "the Materials Project"}, {"formula": "PbS", "space_group": "Fm-3m", "share_of_atoms": 0.222, "formation_energy_eV_per_atom": -0.671, "structure_is_from": "the Materials Project"}], "energy_above_that_mixture_meV_per_atom": 23}, "measured": ["Measured on Pb2Bi2S5 (cosalite, Pnma): density 6.5 g/cm³ (printed as specific gravity).", "Measured on Pb2Bi2S5 (cosalite, Pnma): density 7.12 g/cm³ (calculated from unit cell, X-ray).", "Measured on Pb2Bi2S5 (cosalite, Pnma): density 6.76 g/cm³."], "notes_on_the_results": {"notes": ["DFT reaches this structure both by itself and after a learned potential has taken the relaxation's first steps. No distortion of lower symmetry was looked for, except any that an order of spins or orbitals brings, so the crystal may be unstable against one.", "Through its 6 S, Pb shares edges with 9 Pb and 3 Bi, and corners with 3 Pb (Pb–S–Pb 180°) and 3 Bi. Through its 6 S, Bi shares edges with 3 Pb and 6 Bi, and corners with 3 Pb.", "The strongest bonds, judged by their lengths, form layers, and the shortest contact between those is S–S at 3.62 Å.", "Another structure of this formula, one from the Materials Project in space group Pnma, lies 1 meV per atom above the crystal, which counts as a tie, and has nearly the same volume.", "The relaxed crystal is itself among the listed phases, one built by analogy.", "No moments survive from a start with parallel spins.", "The band gap is direct, at Γ."]}, "run_times": {"relaxation_and_ground_state": ["The learned potential PET-MAD, first guess at the structure, which DFT may not use (9 atoms): 13 s on 4 vCPUs (AMD EPYC).", "r²SCAN+rVV10 single point, 3 runs (9 atoms): from 4 s (36 k-points) to 8 s (72 k-points, spin-polarised) on 4 vCPUs, summing to 18 s.", "r²SCAN+rVV10 relaxation, 2 runs (9 atoms): 6 s (36 k-points, 6 steps) and 11 s (72 k-points, 7 steps) on 4 vCPUs (AMD EPYC).", "r²SCAN+rVV10 relaxation (9 atoms, 225 k-points, 6 steps): 6 s on 16 vCPUs (AMD EPYC).", "r²SCAN+rVV10 single point with band energies, 2 runs (9 atoms, 72 k-points): 6 s (bands at 29 k-points) and 8 s (bands at 59 k-points) on 4 vCPUs (AMD EPYC).", "r²SCAN+rVV10+SOC single point with band energies, 2 runs (9 atoms, 36 k-points): 6 s (bands at 10 k-points) and 9 s (with a search for the band edges over many further k-points) on 16 vCPUs (Intel Xeon).", "Together these used 9.7 vCPU-minutes."]}}